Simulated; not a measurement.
{"formula": "La2Rh2In", "space_group": "P4/mbm", "property": "surface energy and work function", "of": {"face": "(1 0 0)", "terminations": ["In, with Rh at 1.04 Å beneath it as cut", "Rh, with La at 0.26 Å beneath it as cut"]}, "method": {"name": "r²SCAN on a slab", "program": "dft"}, "notes": ["The slab's two sides differ, so its energy and stress are their means, and any pair of numbers is in the order of the terminations.", "The slab is bare and stoichiometric. A learned potential (PET-OMat) chose its cut and starting positions, from which r²SCAN relaxed it, with its middle held."], "caution": "Some of these results are doubtful; see the notes after them.", "values": {"mean_surface_energy_J_per_m2": null, "work_function_eV": null}, "structure": {"cell": {"a": 7.676, "c": 3.969}, "sites": [["La", "4g", 0.1703, 0.6703, 0], ["Rh", "4h", 0.3639, 0.8639, 0.5], ["In", "2b", 0, 0, 0.5]], "relaxed_in": "r²SCAN", "starting_structure": "a calculated one from the Materials Project", "slab": {"atoms": 20, "thickness_A": 15.4, "surface_cell": {"a": 3.97, "b": 7.68, "gamma": 90.0}}}, "ground_state": {"method": "r²SCAN", "program": "dft", "energy_above_hull_meV_per_atom": 37, "magnetic_order": "none"}, "notes_on_the_results": {"notes": ["More than 3.5 Å below the face, neighbouring atoms move 0.5 Å against each other as the slab relaxes, so it may no longer be a piece of this crystal. So its figures are unreliable, and none is given as a value.", "The cut breaks 13.1 La–In (3.47 Å), 13.1 La–Rh (3.09 Å), 9.8 La–La (3.70 to 4.03 Å), 6.6 Rh–In (2.98 Å) and 3.3 Rh–Rh (2.95 Å) bonds per nm², for the two new faces together."], "on_the_method": {"known_error": "None applies, since it gives no value."}}, "run_times": {"this_property": ["The learned potential PET-OMat, first guess at the structure, which DFT may not use (10 atoms): 11 s on 4 vCPUs (AMD EPYC).", "The learned potential PET-OMat, screening and relaxations of candidate slabs, 4 runs (at most 112 atoms): from 49 s (1 face) to 3.6 min (11 faces) on 16 vCPUs, summing to 6.5 min.", "r²SCAN relaxation in a fixed cell, 5 runs (cell with vacuum): from 79 s (30 atoms, 40 k-points, 6 steps) to 2.3 min (30 atoms, 40 k-points, 9 steps) on 16 vCPUs (AMD EPYC), summing to 8.8 min.", "r²SCAN single point, 9 runs: from 27 s (10 atoms, 1,008 k-points) to 2.1 min (40 atoms, 56 k-points, cell with vacuum) on 16 vCPUs (AMD EPYC), summing to 9.7 min.", "Together these used 6.7 vCPU-hours.", "These runs were for 5 cuts of its faces together."]}}